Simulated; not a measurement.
{"formula": "V2O5", "space_group": "Cmcm", "property": "point defect", "of": {"defect": "Mo on V's site"}, "method": {"name": "r²SCAN+rVV10 supercell at one k-point, searched from several starting structures in PBEsol, relaxed in VASP, given its energies by single points in our DFT code, corrected for its size, and set against HSE06's band edges", "program": "VASP 6.6.1 for the supercells' structures, with our DFT code for their energies, our DFT code for the band edges and the permittivity, and pydefect 0.10.1 for the correction", "known_error": "Twenty donors' levels were 0.15 eV from measured ones on average, but the seven deeper than 0.1 eV were 0.4 off and the worst 1.4; formation energies were 0.5 eV off for Schottky and Frenkel pairs, nearly all in halides, and a like calculation of neutral oxygen vacancies was 0.8 eV off. All those tests but the oxygen vacancies' had VASP's energies for the supercells, and not our DFT code's. The cells weren't relaxed again in our DFT code, which would usually change the energies only slightly. A capture's relaxation and emission peak are more sensitive to that."}, "notes": ["Charges from +1 to −1 were calculated, in a supercell of 70 atoms whose images lie 9.7 Å apart. There, at one mean-value k-point, away from Γ, VASP relaxed ten defect structures with PBEsol, and then, with r²SCAN+rVV10, the best at each charge that the defect held. A relaxation stops, often at its first step in the second functional, once it is predicted to gain under 4 meV more in the first or 8 meV in the second, and that gain is counted. One that runs out of steps may have up to 50 meV left. The size correction (after Kumagai and Oba) uses a static permittivity of 3.4 to 17.3 by axis.", "The remaining notes are on the crystal's structure and ground state.", "In our tests on thirteen oxides of pentavalent V, the gap in r²SCAN was from 13% narrower than the measured one to 30% wider, and more often wider."], "caution": "Some of these results are doubtful; see the notes after them.", "structure": {"cell": {"a": 3.529, "b": 9.737, "c": 11.371}, "sites": [["V", "8f", 0, 0.2031, 0.1047], ["O", "4c", 0, 0.2706, 0.25], ["O", "8f", 0, 0.0433, 0.1197], ["O", "8f", 0, 0.2506, 0.5682]], "relaxed_in": "r²SCAN+rVV10", "starting_structure": "a calculated one from the Alexandria database"}, "values": {"host_band_gap_eV": 3.7, "stable_charges": [1, 0], "further_charges_may_be_stable": true, "transition_levels": [{"charges": "+1/0", "above_valence_band_eV": 2.85, "below_conduction_band_eV": 0.85}], "formation_energy_with_fermi_level_at_valence_band_top_eV": {"+1": -1.71, "0": 1.14, "-1": 5.74}, "formation_energy_with_fermi_level_in_mid_gap_eV": 0.14, "growth_for_these_energies": {"chemical_potentials_from_elements_at_0_K_eV": {"Mo": -7.87, "V": -8.16}, "in_equilibrium_with": ["solid V₃O₇ from the Materials Project", "solid MoO₃ from the Materials Project"]}, "unpaired_electrons": {"+1": 0, "0": 1}, "capture_of_a_carrier": {"charge_before": 0, "captures": "hole", "zero_phonon_line_eV": 2.85, "relaxation_energy_eV": 0.33, "mean_phonon_energy_meV": 84, "huang_rhys_factor": null, "classical_barrier_to_nonradiative_capture_eV": null, "emission_peak_if_radiative_eV": 2.52, "emission_width_at_300_K_eV": 0.41}}, "ground_state": {"method": "r²SCAN+rVV10", "program": "our DFT code", "energy_above_hull_meV_per_atom": 58, "magnetic_order": "none"}, "notes_on_the_results": {"notes": ["Aligned by the mean electrostatic potential, HSE06's valence-band top lies 0.62 eV below r²SCAN+rVV10's, and its conduction-band bottom 0.63 eV above r²SCAN+rVV10's, whose gap is 2.46 eV with the supercell's settings. Unless it is said below, a deep level stays put while those edges move, so its depth changes by that edge's shift.", "The formation energies and levels are from single points in our DFT code with r²SCAN+rVV10, at the same k-point, on the structures that VASP relaxed: the perfect cell's and the defect's at charges of +1, 0 and −1. The elements' energies are our DFT code's too, as the chemical potentials are. The structures, the spins, the orbitals that decide which states count and the relaxation that follows a capture are VASP's. So are r²SCAN's own gap and band edges above, and the energy by which the perfect crystal traps a carrier, which therefore compares only roughly with the energies here.", "At a charge of +1, it has 4 O at 1.65 to 1.89 Å, where V had 4 O at 1.57 to 1.87 Å. At a charge of 0, with one unpaired electron and 31% of the atoms' spin on one V, it has 4 O at 1.67 to 1.91 Å, where V had 4 O at 1.57 to 1.87 Å.", "By these energies the crystal can't form from O₂ at 1000 K and 1 bar (−1.10 eV for O), so the growth that needs the least of that gas is taken, whether or not it is the best.", "At a charge of 0 the defect can capture a hole from the valence-band top, which frees 2.85 eV. The atoms then move, by 0.7 amu^½ Å in mass-weighted distance, and give 0.33 eV to phonons, so the emission peaks at 2.52 eV. Of that relaxation, 0.21 eV is the correction for the cell's size, mostly for the ions' polarisation beyond it. The motion and its forces are only those within the cell. By the forces that set off that motion, the phonons' mean energy is 84 meV. That makes the band 0.39 eV wide at half its height in the cold, and 0.41 eV at 300 K. The classical barrier to capture and the Huang–Rhys factor are too sensitive to the small forces that were left on the initial structure to be given. Any error in HSE06's gap passes into these energies. Stiff modes rule the phonons' mean energy, so a Huang–Rhys factor made from it would be a lower bound. This isn't the light of a transition within Mo's own d or f shells, which wasn't calculated. The hole is taken from its band's edge, though by this method it first traps itself in this crystal, by 0.49 eV, which would lower the zero-phonon line by as much. In our tests in GaN, this method's emission peaks were 0.15 to 0.9 eV too low.", "Where Mo has a partly filled d or f shell, its levels are less sure, since r²SCAN misplaces such a shell. At a charge of −1 the extra electrons spread widely from each of the search's usual starting structures that settled in PBEsol, whose conduction band lies too low. A DX centre isn't ruled out.", "With the Fermi level less than 1.71 eV above the valence-band top its energy is below zero, so it would form until it had pushed the Fermi level back.", "At a charge of −1, where it isn't stable, the last carriers may be the band's own, which only so small a cell holds near the defect. Only the nearest neighbours are listed, so longer bonds may be left out. In such a compound of V, HSE06's gap may be too wide as well as too narrow, and the levels' depths err with it. The edges' error also passes into the formation energies of charged states, and of those with a shallow or localised carrier.", "The remaining notes are on the crystal's structure and ground state.", "The crystal lies 58 meV per atom above another structure of this formula, one from our own calculations in space group P4/n.", "Another structure of this formula, a measured one (COD 2020756) in space group Pmmn, lies 44 meV per atom below the crystal."]}, "run_times": {"this_property": ["Our DFT code, r²SCAN single point, 2 runs (14 atoms): 4 s (48 k-points) and 14 s (192 k-points) on 4 vCPUs (AMD EPYC).", "Our DFT code, r²SCAN single point with band energies, 4 runs (14 atoms, 48 k-points): from 6 s (bands at 10 k-points) to 15 s (bands at 77 k-points) on 4 vCPUs (AMD EPYC), summing to 40 s.", "Our DFT code, HSE06 single point with band energies (14 atoms, 54 k-points, bands at 5 k-points): 76 s on 16 vCPUs (AMD EPYC).", "Our DFT code, r²SCAN single point with band energies (14 atoms, 96 k-points, bands at 4 k-points): 9 s on 4 vCPUs (AMD EPYC).", "Our DFT code, r²SCAN DFPT Γ-point phonons, permittivity and Born charges with their ground state (14 atoms, 80 k-points, further k-points of its own for the field's response): 30 s on 16 vCPUs (Intel Xeon).", "pydefect, finite-size charge corrections, 12 runs: 2 to 3 s each on 4 vCPUs (AMD EPYC), summing to 29 s.", "Our DFT code, r²SCAN+rVV10 single point, 4 runs (70 atoms, 1 k-point): from 17 s (charged cell) to 35 s (spin-polarised) on 4 vCPUs (Intel Xeon), summing to 92 s.", "Our DFT code, r²SCAN+rVV10 single point with band energies (14 atoms, 96 k-points, bands at 4 k-points): 10 s on 4 vCPUs (Intel Xeon).", "Its runs, timed or not, include those on the perfect crystal, and any on an element, but not those behind its hull of competing phases."]}}